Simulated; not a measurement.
{"film": "CoSi2", "face": "CoSi₂(111)", "precursor": "Co(iPr-dad)2", "co_reactants": ["SiH2Cl2"], "abbreviations": {"iPr-dad": "1,4-diisopropyl-1,4-diazabutadiene, C8H16N2"}, "about": "A calculated cycle of thermal atomic layer deposition (ALD), in growth on one face of the film itself, so it says nothing of nucleation on another material. Its values are calculated, and use a measurement only where they say so. The precursor and the process may never have been tried, and volatility wasn't calculated. * marks an adsorbed species, (g) a gas and (s) a solid. Formulas show which atoms are joined, and no multiple bonds.", "caveat": "In rev-vdW-DF2's tests of this slab with Cl, CO and an adatom, a finer k-mesh than the energies' moved an energy of adsorption by up to 0.02 eV (1.6%), a wider cell (where the site was the same) by 0.01 eV (1.2%), and more held layers by 0.09 eV (7.5%), where the percentages are of those energies' mean size.", "series": ["Thermal ALD on CoSi₂(111) with SiH2Cl2, in which the metal's precursor changes", "Thermal ALD on CoSi₂(111) from Co(iPr-dad)2, in which the co-reactant changes", "Thermal ALD from Co(iPr-dad)2 and SiH2Cl2, in which the film or its face changes"], "conditions": "Co(iPr-dad)2 at 10 Pa for 2 s, then SiH2Cl2 at 100 Pa for 10 s, each followed by 5 s in vacuum.", "method": {"slab": "The slab was cut from the crystal at rev-vdW-DF2's lattice (a = 5.349 Å), and is 10.7 Å thick, with its lowest 50% of atoms held and Si outermost. In rev-vdW-DF2 it had the lowest surface energy of 18 endings of 9 low-index faces that aren't polar, each in its smallest cell, at chemical potentials midway between those of the film's equilibria with its two neighbouring solids.", "dft": "Plane-wave PAW DFT in our DFT code. Each adsorbed fragment and each step was calculated alone on a slab about 11 to 14 Å wide. Learned potentials proposed poses and paths, and rev-vdW-DF2 gave the structures and the adsorbates' harmonic vibrations. r²SCAN+rVV10, optB88-vdW and RPBE are single points on those. optB88-vdW is close kin to rev-vdW-DF2, so their agreement shows little. RPBE has no dispersion, and can leave a molecule unbound on those structures, which acts as a false barrier to its landing, so its kinetics means little for bulky precursors.", "network": "The steps were listed by rule: the loss of each ligand, the scissions of small fragments, chosen transfers of H and of ligands, and the ways to volatile products. A step outside that list may be faster. A metal complex or silane that any of our cycles doses is taken only in the pose in which it lands, even where a step makes it on the face. Some have a form that is lower by 0.2 to about 2 eV, so such a step can be far too slow. A larger ligand breaks down only by the one or two routes that a rough search with the learned potential PET-MAD found easiest, and takes H in one order. That choice matters: for one Ru precursor, adding other cycles' carbon fragments cut the growth 7 to 600 times, and the precursor's own deposition thousands of times.", "rates": "Harmonic transition-state theory, on the adsorbates' own modes less a saddle's lowest, with those under 50 cm⁻¹ raised to that, and ideal gases with their full entropy. There's no tunnelling, and equivalent paths count once. Diffusion and a molecule's landing in its adsorbed state are assumed to have no barrier. An atom joins or leaves a solid, with no barrier, as a bare adatom. On a flat face a lone one usually lies well above the solid, so the last ligand may leave more easily at a real step or island. A metal atom can also do so with one of the face's O, as at a kink, and in a further run with one halogen. Either can give etching, which may or may not be real. Where DFT's layers of a compound film's own elements, or of Al or Zn, gather into islands, atoms also pass straight between those and the solids, which can speed etching as well as growth, though a step's values are a lone adatom's. Other atoms first have to leave theirs.", "simulation": "Our own mean-field rate equations, with 15 sites a nm² and nothing fitted to measurements, ran from the clean face for up to 100 cycles. Residues can go on building up for thousands, so even a growth that isn't marked as still changing may later fall, or stop. By-products never return, one with a metal, Si or B but no C or H leaves no faster than its vapour pressure in that functional allows (where it isn't also a reactant, and the calculated solids and 100 Pa of O2 can make it up; RPBE's is often many powers of ten above the others', and can give false etching), and the face keeps its structure. In a cycle, residues stay on top and block the face, and a solid that their chemical potentials favour is only noted. The precursor was also run by itself, on the steps that all its cycles on this face share, and once more with its metal's carbides, nitrides, oxides and phosphides free to grow and one atomic layer of the film within reach. Any carbon of its own can also become graphite, with no barrier, in a third such run, and in no other. In those three its own O, and its N except on a nitride, are crowded as its other fragments are. No other solid has a surface of its own, so the model can miss the growth of an oxide that ends a real window. The cycles ended sooner only where they repeated exactly, or were very slow to integrate. Any others are marked as still changing if their deposit varied by over 5% plus 0.005 atoms a nm² in the last 30, unless they swing. A swing's mean can depend on the time steps. The metal and each calculated compound of the film's two elements can grow, with no barrier to nucleation or to mixing, though a bare metal atom reaches a compound only through its pure solid, and one atomic layer of the earlier film can react in each cycle, or in the whole of a reactant's run by itself. Many windows rest on that depth. Si or B that nothing takes up stays adsorbed, so its dose limits itself by assumption. Bare foreign adatoms that are under 1e-20 a site name no solid, unless the face also holds islands of them, or bare carbon chains.", "crowding": "A fragment's binding weakens as in DFT's layers of it, or of one with the same two or more atoms other than H, and steeply beyond the densest, which a small cell can make too sharp for a large ligand. Any other, and NH3, is raised by the layer's spreading pressure times its van der Waals footprint, and if it's volatile by at most its binding. Any attraction in DFT's layers is left out, unless single atoms gather into islands. A gas with a calculated vapour pressure counts as volatile above 1e-4 Pa, a sharp switch that can itself start or stop the growth. Only this cycle's own layers lend their curves, so another cycle on this face may crowd the same fragment differently. A molecule that may lie on top of the layer takes almost no room, so one that evaporates slowly can pile up past a layer. A metal complex's saddle is raised as its reactants are, and any other by the mean of its two sides. There are no hydrogen bonds between unlike species, so NH3 and H2O are hindered too much. In 5678 of our rev-vdW-DF2 calculations of a fragment or a saddle in a layer of another, made after this rule was chosen, the mean rise was 0.52 eV, and 0.80 eV by this rule, whose mean error was 0.50 eV (77% of the rises' mean size). 40% of those layers were of O, CO, Cl or F, and 75% on pure metals. A full layer can jam, since a step's products need their whole size in it, which can give a false lack of growth. Growth can be very sensitive to those sizes: making one residue 7% smaller cut one cycle's a hundredfold, and giving fragments that differ only in H their own sizes, in place of one, moved some onsets by over 200 K, in several functionals alike. The model also assumes that H crowds only H, that bare metal atoms crowd only each other, that a co-reactant's own O, N, halogen, Si, B, Al or Zn species crowd only each other (but for O beside a halide or oxide precursor), and that all the rest crowd each other. In DFT's layers those groups do crowd each other. The assumption stands in for a real layer's defects and for reactions on top of it, so the groups' amounts can add up to more than a real face holds. One further run has a single group. Where a layer was calculated in two cells, and its lone fragment binds more strongly in the wider one than in the narrower, that gain is left out, as is any smaller repulsion."}, "checks_against_measurements": ["This model missed our pass mark against published processes (70% of each outcome right, and temperatures within 50 K, better than guessing their median and 75% in order). So did an earlier version, whose cases guided its changes. It ran at its own doses, on flat faces, and is fitted to no case, but wasn't built blind to any. Growth counted, self-limited or not, at any temperature that the paper tried, unless one foreign solid stayed favoured. The figures are rev-vdW-DF2's. Its new cases are too few for a pass. Of 6 processes that grew the metal, it grew it in 3, but all of those are just old cases with one more dose. In 6 that grew an oxide or a nitride, it grew no metal, but nothing else either. For 7 precursors, its temperatures of decomposition were a mean 219 K from the published ones (42% of the absolute temperature; +162 K with its sign), or 120 K (23%; +40 K) if their carbon can become graphite, against 85 K for guessing their median. Many of the published ones are only upper bounds, and one is disputed. On the old cases, which are no test of the changes, it grew the metal in 19 of the 24 that did (RPBE in 4, and rev-vdW-DF2 in 2 if every adsorbate crowds every other), and wrongly in 3 of the 11 that didn't. It was off by 78 K (16%; +58 K) in 18 lowest reported temperatures of growth, against 47 K for guessing, and by 267 K (50%; +255 K) in 8 of decomposition, or 126 K (24%; +37 K) with graphite, against 86 K. Temperatures outside 50 to 650 °C count as those ends, and without graphite 9 of the 15 precursors didn't decompose below 650 °C. Most of the processes that grew the metal burn the ligands of Ru, Rh or Ir, and none confirms the model's growth from a chloride, or of a silicide or an aluminide.", "Against the tabulated enthalpies of 26 whole reactions of 12 precursors (halides, carbonyls and RuO₄), for each molecule of precursor, the mean absolute error was 1.57 eV (47% of the mean size) in rev-vdW-DF2, 1.59 (47%) in r²SCAN+rVV10, 1.94 (57%) in optB88-vdW and 1.76 (52%) in RPBE. Every one was too far uphill in every method, so the methods' spread doesn't show this error. VASP repeated three of them in all but RPBE, and was a further 0.05 to 0.36 eV uphill (2% to 13% of the error). In rev-vdW-DF2, 93 differences between them of over 0.3 eV (5.1 on average) were 15% off, and 95% had the right sign. So rev-vdW-DF2 missed our pass mark (0.5 eV and 15%). For 3 that burn two precursors' ligands, the mean absolute error was 5.53 eV (8.9% of the mean size) in rev-vdW-DF2, 4.46 (7.1%) in r²SCAN+rVV10, 5.67 (9.1%) in optB88-vdW and 4.88 (7.8%) in RPBE. So rev-vdW-DF2 missed our pass mark (the same).", "Against 15 barriers of small molecules on Ru, Rh, Ir and NiAl, derived from measurements (three are those of functionals that match molecular beams, one of them RPBE), the mean absolute error was 0.41 eV (46% of the mean size) in rev-vdW-DF2, 0.50 (55%) in r²SCAN+rVV10, 0.35 (39%) in optB88-vdW and 0.16 (18%) in RPBE. On average rev-vdW-DF2 put the 7 from the gas 0.56 eV (77%) too low, the 5 splittings on the surface 0.29 eV (31%) too low and the 3 recombinations 0.28 eV (22%) too high. In rev-vdW-DF2, 29 differences between them of over 0.2 eV (0.87 on average) were 58% off, and 86% had the right sign. So rev-vdW-DF2 missed our pass mark (0.2 eV and 25%, with differences under 50% off and 85% right in sign). RPBE met it. Trends between faces are barely tested. No measured case had a halogen, a precursor or a large ligand, or was on Mo or a silicide.", "Against 9 binding energies of H, O and small molecules on Ru, Rh and Ir, derived from measurements, the mean absolute error was 0.33 eV (29% of the mean size) in rev-vdW-DF2, 0.49 (43%) in r²SCAN+rVV10, 0.33 (29%) in optB88-vdW and 0.29 (25%) in RPBE. In rev-vdW-DF2, all of them were too strong. RPBE's error is mostly that of NH₃ and two alkanes, which it binds too weakly or not at all. In rev-vdW-DF2, 7 differences between them of over 0.2 eV (0.61 on average) were 25% off, and 100% had the right sign. So rev-vdW-DF2 missed our pass mark (0.2 eV and 25%, with differences under 50% off and 85% right in sign). Trends between faces are barely tested. No measured case had a halogen, a precursor or a large ligand, or was on Mo or a compound."], "this_network": {"fragments": 99, "steps": {"with a saddle": 132, "with an estimated top": 1, "dropped, since a fragment of theirs falls apart by itself": 1, "left out for want of a value": 1}, "layers": 18, "left_out": ["Co(CH3CH(CH3)NCHCNCH(CH3)CH3)* → Co* + CH3CH(CH3)NCHCNCH(CH3)CH3*"]}, "how_steps_are_given": "Each functional's list is the reaction energy and the barrier (electronic, in eV), and log10 of the rate constant per second at 200, 300 and 400 °C. All are for the bare face, and count from reactants that lie apart, so crowding changes them. A rate is the constant times each reactant's coverage, and a landing's is for one site at its dose's pressure. The bonds and the prefactor are rev-vdW-DF2's, and the prefactor goes with the electronic barrier at 300 °C. The lists of fastest steps rank only scissions, chosen transfers and desorption, and not additions or most other reverse steps, which may be faster.", "cycle": {"simulation": "rev-vdW-DF2's at 625 °C", "outcome": "self-limited growth, with solid Si3N4 favoured", "its last cycle's balance for each Co atom, to two figures, without traces but with side reactions, which an endless supply of gas can make huge": "Co(iPr-dad)2(g) + 87 SiH2Cl2(g) → 0.98 CoSi2(s) + 85 SiCl2(g) + 2 CH3CN(g) + 5 C2H2(g) + 2 HCN(g) + 92 H2(g) + 4 HCl(g)", "route": "One closed route along that cycle's net flows, for one unit of CoSi2. Others run beside it, so its net reaction needn't be the balance.", "net": {"reaction": "Co(iPr-dad)2(g) + 2 SiH2Cl2(g) → CoSi2(s) + 2 CH3CN(g) + 5 C2H2(g) + 2 HCN(g) + 7 H2(g) + 4 HCl(g)", "electronic energy, and free energy at 200, 300 and 400 °C with each gas at 1 bar, in eV": {"rev-vdW-DF2": [21.11, 6.93, 4.47, 1.99], "r²SCAN+rVV10": [23.23, 9.05, 6.59, 4.11], "optB88-vdW": [21.13, 6.96, 4.49, 2.01], "RPBE": [18.03, 3.85, 1.39, -1.09]}, "agreement": "The functionals agree on the sign at 300 °C, where they differ by up to 5.20 eV, or 123% of its mean size.", "by_other_methods": {"about": "Enthalpy at 298 K, partly from measurement. The gases and the solid's free atoms are in each method, in Gaussians, with rev-vdW-DF2's vibrations. The atoms condense by their elements' measured enthalpies of sublimation (CRC Handbook, 2000), and a compound forms from its elements in rev-vdW-DF2. It has no spin–orbit coupling, whose lowering of a heavy atom would put deposition further downhill. No rate or simulation uses it. Against the tabulated enthalpies of 12 reductions of gaseous halides and oxides by H₂, the mean absolute error was 0.46 eV (20% of the mean size) in ωB97M-V, 0.55 (23%) in ωB97M(2) and 0.35 (15%) in CCSD(T). So ωB97M-V missed our pass mark (0.5 eV and 15%). On the 26 reactions by which the slabs' methods were checked, the mean absolute error was 0.72 eV (21% of the mean size) in ωB97M-V, 0.85 (25%) in ωB97M(2) and 0.32 (9.4%) in CCSD(T). On the 3 that burn ligands, the mean absolute error was 1.68 eV (2.7% of the mean size) in ωB97M-V, 1.68 (2.7%) in ωB97M(2) and 0.32 (2.1%) in CCSD(T) (on the 1 that gave a value). No scored case had Rh or Ir. The double hybrid ωB97M(2) can break down on Ni and Co complexes: it gives 4.0 eV for Ni(CO)4 → Ni + 4 CO, over twice CCSD(T)'s 1.9. No scored case had Co.", "enthalpy_at_25_°C_eV": {"ωB97M-V": 18.42, "ωB97M(2)": 18.18}}}, "doses": [{"dose": "Co(iPr-dad)2", "sum": "Co(iPr-dad)2(g) → Co(CH3CH(CH3)NCHCNCH(CH3)CH3)* + CH3CN(g) + 5/2 C2H2(g) + HCN(g) + 4 H2(g)", "steps": [{"step": "Co(iPr-dad)2(g) → Co(iPr-dad)2*", "rev-vdW-DF2": [-1.5, 0.0, 3.6, 3.6, 3.6], "r²SCAN+rVV10": [-1.44, 0.0, 3.6, 3.6, 3.6], "optB88-vdW": [-1.7, 0.0, 3.6, 3.6, 3.6], "RPBE": [0.4, 0.4, -9.0, -8.0, -7.3]}, {"step": "Co(iPr-dad)2* → Co(iPr-dad)* + iPr-dad*", "note": "Its top is the highest of several saddles.", "rev-vdW-DF2": [-3.36, 0.62, 7.5, 8.6, 9.3], "r²SCAN+rVV10": [-3.72, 0.35, 10.3, 10.9, 11.3], "optB88-vdW": [-3.02, 0.59, 7.8, 8.8, 9.6], "RPBE": [-2.01, 0.52, 8.5, 9.4, 10.1], "bonds_at_the_saddle": "Co–N 2.94 Å", "log10_prefactor": 14.0}, {"step": "Co(iPr-dad)* → Co(CH3CH(CH3)NCHCNCH(CH3)CH3)* + H*", "rev-vdW-DF2": [-0.28, 1.0, 4.3, 5.9, 7.0], "r²SCAN+rVV10": [-0.48, 0.89, 5.4, 6.8, 7.8], "optB88-vdW": [-0.11, 1.17, 2.4, 4.4, 5.7], "RPBE": [-0.34, 0.99, 4.4, 6.0, 7.1], "bonds_at_the_saddle": "C–H 1.52 Å", "log10_prefactor": 14.7}, {"step": "iPr-dad* → CH3CH(CH3)NCHCNCH(CH3)CH3* + H*", "rev-vdW-DF2": [-0.13, 0.59, 9.5, 10.3, 10.9], "r²SCAN+rVV10": [-0.17, 0.65, 8.8, 9.7, 10.4], "optB88-vdW": [-0.1, 0.62, 9.1, 10.0, 10.6], "RPBE": [-0.49, 0.21, 13.0, 13.1, 13.1], "bonds_at_the_saddle": "C–H 1.57 Å", "log10_prefactor": 15.5}, {"step": "CH3CH(CH3)NCHCNCH(CH3)CH3* → CH3CH(CH3)NCHC* + CH3CH(CH3)N*", "rev-vdW-DF2": [0.5, 1.16, 1.2, 3.2, 4.7], "r²SCAN+rVV10": [0.54, 1.31, -0.4, 2.0, 3.6], "optB88-vdW": [0.47, 1.13, 1.5, 3.5, 4.9], "RPBE": [0.42, 1.2, 0.7, 2.9, 4.4], "bonds_at_the_saddle": "N–C 2.16 Å", "log10_prefactor": 13.4}, {"step": "CH3CH(CH3)NCHC* → CH3C(CH3)NCHC* + H*", "rev-vdW-DF2": [0.41, 1.24, 1.4, 3.3, 4.7], "r²SCAN+rVV10": [0.36, 1.25, 1.2, 3.2, 4.6], "optB88-vdW": [0.46, 1.32, 0.4, 2.6, 4.1], "RPBE": [0.38, 1.47, -1.2, 1.2, 3.0], "bonds_at_the_saddle": "C–H 1.57 Å", "log10_prefactor": 14.2}, {"step": "CH3C(CH3)NCHC* → CH3C(CH2)NCHC* + H*", "rev-vdW-DF2": [0.25, 0.8, 5.9, 7.1, 7.9], "r²SCAN+rVV10": [0.01, 0.78, 6.0, 7.2, 8.0], "optB88-vdW": [0.37, 0.85, 5.3, 6.6, 7.5], "RPBE": [0.56, 0.94, 4.3, 5.8, 6.8], "bonds_at_the_saddle": "C–H 1.59 Å", "log10_prefactor": 14.1}, {"step": "CH3C(CH2)NCHC* → CH3C(CH)NCHC* + H*", "rev-vdW-DF2": [-0.42, 0.23, 11.7, 11.9, 12.1], "r²SCAN+rVV10": [-0.43, 0.24, 11.5, 11.8, 12.0], "optB88-vdW": [-0.42, 0.25, 11.4, 11.7, 12.0], "RPBE": [-0.44, 0.24, 11.5, 11.8, 12.1], "bonds_at_the_saddle": "C–H 1.67 Å", "log10_prefactor": 13.9}, {"step": "CH3C(CH)NCHC* → CH3C(CH)N* + CHC*", "rev-vdW-DF2": [0.23, 1.45, -0.5, 2.1, 3.9], "r²SCAN+rVV10": [0.05, 1.47, -0.8, 1.9, 3.8], "optB88-vdW": [0.22, 1.35, 0.5, 3.0, 4.7], "RPBE": [0.27, 1.32, 0.8, 3.2, 4.9], "bonds_at_the_saddle": "C–N 2.53 Å", "log10_prefactor": 14.8}, {"step": "CH3CH(CH3)N* → CH3C(CH3)N* + H*", "rev-vdW-DF2": [-0.53, 0.48, 9.1, 9.7, 10.2], "r²SCAN+rVV10": [-0.72, 0.43, 9.5, 10.1, 10.5], "optB88-vdW": [-0.49, 0.52, 8.6, 9.4, 9.9], "RPBE": [-0.58, 0.59, 7.8, 8.7, 9.3], "bonds_at_the_saddle": "C–H 1.53 Å", "log10_prefactor": 13.9}, {"step": "CH3C(CH3)N* → CH3C(CH2)N* + H*", "rev-vdW-DF2": [-0.02, 1.45, -1.8, 0.6, 2.4], "r²SCAN+rVV10": [-0.17, 1.44, -1.6, 0.8, 2.5], "optB88-vdW": [0.05, 1.54, -2.7, -0.2, 1.7], "RPBE": [0.2, 1.67, -4.1, -1.3, 0.7], "bonds_at_the_saddle": "C–H 1.62 Å", "log10_prefactor": 13.4}, {"step": "CH3C(CH2)N* → CH3CN* + CH2*", "rev-vdW-DF2": [0.79, 1.59, -3.4, -0.5, 1.5], "r²SCAN+rVV10": [0.73, 1.54, -2.8, 0.0, 1.9], "optB88-vdW": [0.82, 1.67, -4.2, -1.2, 1.0], "RPBE": [0.84, 1.7, -4.5, -1.4, 0.7], "bonds_at_the_saddle": "C–C 2.05 Å", "log10_prefactor": 13.5}, {"step": "CH3C(CH)N* → CH2C(CH)N* + H*", "rev-vdW-DF2": [0.36, 1.16, 1.7, 3.6, 4.9], "r²SCAN+rVV10": [0.3, 1.18, 1.5, 3.4, 4.7], "optB88-vdW": [0.44, 1.23, 0.9, 2.9, 4.3], "RPBE": [0.53, 1.32, 0.1, 2.2, 3.7], "bonds_at_the_saddle": "C–H 1.73 Å", "log10_prefactor": 13.8}, {"step": "CH2C(CH)N* → CHC(CH)N* + H*", "rev-vdW-DF2": [0.56, 1.05, 3.7, 5.4, 6.6], "r²SCAN+rVV10": [0.43, 0.95, 4.7, 6.2, 7.3], "optB88-vdW": [0.64, 1.17, 2.4, 4.3, 5.7], "RPBE": [0.63, 1.15, 2.6, 4.5, 5.8], "bonds_at_the_saddle": "C–H 1.75 Å", "log10_prefactor": 14.6}, {"step": "CHC(CH)N* → CHCCH* + N*", "rev-vdW-DF2": [1.11, 1.75, -4.5, -1.3, 1.0], "r²SCAN+rVV10": [0.98, 1.79, -4.9, -1.7, 0.7], "optB88-vdW": [1.02, 1.62, -3.1, -0.2, 1.9], "RPBE": [1.17, 1.82, -5.3, -1.9, 0.4], "bonds_at_the_saddle": "C–N 2.06 Å", "log10_prefactor": 14.1}, {"step": "CHCCH* → CHC* + CH*", "rev-vdW-DF2": [0.91, 1.33, -0.8, 1.6, 3.3], "r²SCAN+rVV10": [0.89, 1.49, -2.5, 0.2, 2.1], "optB88-vdW": [0.95, 1.32, -0.7, 1.6, 3.3], "RPBE": [1.02, 1.36, -1.1, 1.3, 3.0], "bonds_at_the_saddle": "C–C 2.43 Å", "log10_prefactor": 13.3}, {"step": "CH3CN* → CH3CN(g)", "rev-vdW-DF2": [1.25, 1.25, 4.6, 6.8, 8.3], "r²SCAN+rVV10": [1.5, 1.5, 1.8, 4.5, 6.4], "optB88-vdW": [1.18, 1.18, 5.3, 7.3, 8.8], "RPBE": [0.4, 0.4, 13.0, 13.1, 13.1], "log10_prefactor": 17.7}, {"step": "CH2* → CH* + H*", "times": "1/2", "rev-vdW-DF2": [0.75, 1.67, -3.5, -0.6, 1.4], "r²SCAN+rVV10": [0.64, 1.81, -5.0, -1.8, 0.4], "optB88-vdW": [0.84, 1.67, -3.5, -0.6, 1.4], "RPBE": [0.86, 1.68, -3.6, -0.7, 1.4], "bonds_at_the_saddle": "C–H 1.86 Å", "log10_prefactor": 14.1}, {"step": "CH* → C* + H*", "times": "3/2", "rev-vdW-DF2": [0.58, 1.27, 1.2, 3.4, 4.9], "r²SCAN+rVV10": [0.6, 1.39, 0.0, 2.4, 4.0], "optB88-vdW": [0.56, 1.28, 1.2, 3.3, 4.9], "RPBE": [0.62, 1.32, 0.7, 3.0, 4.6], "bonds_at_the_saddle": "C–H 1.63 Å", "log10_prefactor": 14.6}, {"step": "CH2* + C* → CH2C*", "times": "1/2", "rev-vdW-DF2": [-0.82, 0.58, 6.5, 7.6, 8.3], "r²SCAN+rVV10": [-0.73, 0.6, 6.3, 7.4, 8.2], "optB88-vdW": [-0.86, 0.61, 6.2, 7.3, 8.1], "RPBE": [-1.05, 0.62, 6.1, 7.2, 8.0], "bonds_at_the_saddle": "C–C 2.06 Å", "log10_prefactor": 12.7}, {"step": "CH2C* → CHC* + H*", "times": "1/2", "rev-vdW-DF2": [0.11, 1.04, 2.0, 3.8, 5.0], "r²SCAN+rVV10": [-0.08, 0.92, 3.3, 4.9, 5.9], "optB88-vdW": [0.19, 1.19, 0.4, 2.4, 3.8], "RPBE": [0.24, 1.31, -0.8, 1.4, 3.0], "bonds_at_the_saddle": "C–H 1.51 Å", "log10_prefactor": 12.9}, {"step": "CHC* + H* → C2H2*", "times": "5/2", "rev-vdW-DF2": [-0.89, 0.84, 4.1, 5.7, 6.7], "r²SCAN+rVV10": [-0.87, 0.99, 2.5, 4.3, 5.6], "optB88-vdW": [-0.92, 0.82, 4.3, 5.8, 6.9], "RPBE": [-0.88, 0.91, 3.4, 5.0, 6.2], "bonds_at_the_saddle": "C–H 1.81 Å", "log10_prefactor": 13.0}, {"step": "C2H2* → C2H2(g)", "times": "5/2", "rev-vdW-DF2": [2.49, 2.49, -8.4, -3.9, -0.8], "r²SCAN+rVV10": [2.83, 2.83, -12.0, -6.9, -3.3], "optB88-vdW": [2.39, 2.39, -7.4, -3.1, 0.0], "RPBE": [1.85, 1.85, -1.5, 1.7, 4.0], "log10_prefactor": 18.0}, {"step": "C* + N* → CN*", "rev-vdW-DF2": [-1.56, 0.73, 5.6, 6.9, 7.8], "r²SCAN+rVV10": [-1.58, 0.94, 3.3, 5.0, 6.2], "optB88-vdW": [-1.55, 0.79, 4.9, 6.3, 7.3], "RPBE": [-1.94, 0.43, 8.7, 9.5, 10.0], "bonds_at_the_saddle": "C–N 2.15 Å", "log10_prefactor": 13.3}, {"step": "CN* + H* → HCN*", "rev-vdW-DF2": [-0.3, 0.89, 3.6, 5.2, 6.4], "r²SCAN+rVV10": [-0.23, 1.02, 2.3, 4.1, 5.4], "optB88-vdW": [-0.3, 0.89, 3.6, 5.2, 6.4], "RPBE": [-0.26, 0.97, 2.9, 4.6, 5.8], "bonds_at_the_saddle": "C–H 1.62 Å", "log10_prefactor": 13.1}, {"step": "HCN* → HCN(g)", "rev-vdW-DF2": [1.36, 1.36, 3.2, 5.6, 7.3], "r²SCAN+rVV10": [1.62, 1.62, 0.4, 3.3, 5.3], "optB88-vdW": [1.28, 1.28, 4.1, 6.4, 7.9], "RPBE": [0.7, 0.7, 10.2, 11.4, 12.2], "log10_prefactor": 17.6}, {"step": "2 H* → H2*", "times": "4", "rev-vdW-DF2": [0.66, 1.22, 1.5, 3.9, 5.5], "r²SCAN+rVV10": [0.96, 1.37, -0.1, 2.6, 4.4], "optB88-vdW": [0.55, 1.17, 2.0, 4.3, 5.9], "RPBE": [0.55, 1.21, 1.6, 3.9, 5.6], "bonds_at_the_saddle": "H–H 0.77 Å", "log10_prefactor": 14.6}, {"step": "H2* → H2(g)", "times": "4", "rev-vdW-DF2": [0.05, 0.05, 11.2, 11.2, 11.1], "r²SCAN+rVV10": [0.04, 0.04, 11.3, 11.3, 11.2], "optB88-vdW": [0.06, 0.06, 11.1, 11.1, 11.0], "RPBE": [-0.01, 0.0, 11.9, 11.7, 11.6], "log10_prefactor": 11.6}]}, {"dose": "SiH2Cl2", "sum": "Co(CH3CH(CH3)NCHCNCH(CH3)CH3)* + 2 SiH2Cl2(g) → CoSi2(s) + CH3CN(g) + 5/2 C2H2(g) + HCN(g) + 3 H2(g) + 4 HCl(g)", "steps": [{"step": "SiH2Cl2(g) → SiH2Cl2*", "times": "2", "rev-vdW-DF2": [-0.35, 0.0, 4.9, 4.9, 4.7], "r²SCAN+rVV10": [-0.36, 0.0, 4.9, 4.9, 4.8], "optB88-vdW": [-0.44, 0.0, 4.9, 4.9, 4.8], "RPBE": [0.18, 0.18, -0.3, 0.2, 0.7]}, {"step": "SiH2Cl2* → SiHCl2* + H*", "times": "2", "rev-vdW-DF2": [-1.04, 0.35, 8.9, 9.4, 9.9], "r²SCAN+rVV10": [-1.28, 0.26, 9.8, 10.2, 10.5], "optB88-vdW": [-0.88, 0.4, 8.2, 8.9, 9.4], "RPBE": [-0.76, 0.36, 8.7, 9.3, 9.7], "bonds_at_the_saddle": "Si–H 1.52 Å", "log10_prefactor": 12.5}, {"step": "SiHCl2* → SiHCl* + Cl*", "times": "2", "rev-vdW-DF2": [-0.01, 0.22, 10.3, 10.7, 11.0], "r²SCAN+rVV10": [-0.2, 0.17, 10.8, 11.2, 11.4], "optB88-vdW": [0.07, 0.25, 10.0, 10.5, 10.8], "RPBE": [0.02, 0.24, 10.1, 10.6, 10.9], "bonds_at_the_saddle": "Cl–Si 2.71 Å", "log10_prefactor": 12.7}, {"step": "SiHCl* → SiCl* + H*", "times": "2", "rev-vdW-DF2": [-0.13, 0.88, 4.6, 6.2, 7.2], "r²SCAN+rVV10": [-0.38, 0.92, 4.3, 5.9, 7.0], "optB88-vdW": [0.04, 0.96, 3.9, 5.5, 6.7], "RPBE": [-0.29, 0.88, 4.7, 6.2, 7.3], "bonds_at_the_saddle": "Si–H 1.97 Å", "log10_prefactor": 13.9}, {"step": "SiCl* → Cl* + Si*", "times": "2", "rev-vdW-DF2": [0.26, 0.64, 6.3, 7.5, 8.3], "r²SCAN+rVV10": [0.38, 0.96, 2.9, 4.7, 6.0], "optB88-vdW": [0.25, 0.52, 7.6, 8.6, 9.2], "RPBE": [0.49, 0.93, 3.3, 5.0, 6.2], "bonds_at_the_saddle": "Si–Cl 3.12 Å", "log10_prefactor": 13.2}, {"step": "Co(CH3CH(CH3)NCHCNCH(CH3)CH3)* + H* → Co(iPr-dad)*", "rev-vdW-DF2": [0.28, 1.28, -0.5, 1.9, 3.6], "r²SCAN+rVV10": [0.48, 1.38, -1.5, 1.0, 2.8], "optB88-vdW": [0.11, 1.29, -0.5, 1.9, 3.5], "RPBE": [0.34, 1.32, -0.9, 1.5, 3.3], "bonds_at_the_saddle": "C–H 1.52 Å", "log10_prefactor": 13.2}, {"step": "Co(iPr-dad)* → Co* + iPr-dad*", "note": "Its top is the highest of several saddles.", "rev-vdW-DF2": [0.09, 1.36, -1.6, 0.9, 2.6], "r²SCAN+rVV10": [-0.29, 1.67, -4.9, -1.8, 0.4], "optB88-vdW": [0.16, 1.29, -0.9, 1.5, 3.2], "RPBE": [0.28, 1.31, -1.0, 1.4, 3.1], "bonds_at_the_saddle": "Co–N 2.06 Å", "log10_prefactor": 12.9}, {"step": "iPr-dad* → CH3CH(CH3)NCHCNCH(CH3)CH3* + H*", "values": "as above"}, {"step": "CH3CH(CH3)NCHCNCH(CH3)CH3* → CH3CH(CH3)NCHC* + CH3CH(CH3)N*", "values": "as above"}, {"step": "CH3CH(CH3)NCHC* → CH3C(CH3)NCHC* + H*", "values": "as above"}, {"step": "CH3C(CH3)NCHC* → CH3C(CH2)NCHC* + H*", "values": "as above"}, {"step": "CH3C(CH2)NCHC* → CH3C(CH)NCHC* + H*", "values": "as above"}, {"step": "CH3C(CH)NCHC* → CH3C(CH)N* + CHC*", "values": "as above"}, {"step": "CH3CH(CH3)N* → CH3C(CH3)N* + H*", "values": "as above"}, {"step": "CH3C(CH3)N* → CH3C(CH2)N* + H*", "values": "as above"}, {"step": "CH3C(CH2)N* → CH3CN* + CH2*", "values": "as above"}, {"step": "CH3C(CH)N* → CH2C(CH)N* + H*", "values": "as above"}, {"step": "CH2C(CH)N* → CHC(CH)N* + H*", "values": "as above"}, {"step": "CHC(CH)N* → CHCCH* + N*", "values": "as above"}, {"step": "CHCCH* → CHC* + CH*", "values": "as above"}, {"step": "CH3CN* → CH3CN(g)", "values": "as above"}, {"step": "CH2* → CH* + H*", "values": "as above"}, {"step": "CH* → C* + H*", "times": "2", "values": "as above"}, {"step": "Cl* + H* → HCl*", "times": "4", "rev-vdW-DF2": [1.07, 1.29, 0.7, 3.0, 4.7], "r²SCAN+rVV10": [1.38, 1.6, -2.5, 0.3, 2.4], "optB88-vdW": [1.01, 1.28, 0.9, 3.1, 4.8], "RPBE": [0.81, 1.18, 1.9, 4.0, 5.5], "bonds_at_the_saddle": "Cl–H 1.49 Å", "log10_prefactor": 14.4}, {"step": "HCl* → HCl(g)", "times": "4", "rev-vdW-DF2": [0.22, 0.22, 12.0, 12.2, 12.4], "r²SCAN+rVV10": [0.22, 0.22, 12.0, 12.3, 12.4], "optB88-vdW": [0.25, 0.25, 11.6, 12.0, 12.2], "RPBE": [0.0, 0.0, 13.0, 13.1, 13.1], "log10_prefactor": 14.2}, {"step": "2 C* → C2*", "times": "1/2", "rev-vdW-DF2": [-1.54, 0.62, 6.5, 7.7, 8.5], "r²SCAN+rVV10": [-1.62, 0.66, 6.1, 7.3, 8.2], "optB88-vdW": [-1.6, 0.65, 6.2, 7.4, 8.2], "RPBE": [-1.79, 0.45, 8.3, 9.1, 9.7], "bonds_at_the_saddle": "C–C 2.42 Å", "log10_prefactor": 13.1}, {"step": "C2* + H* → CHC*", "times": "1/2", "rev-vdW-DF2": [-0.5, 0.94, 3.5, 5.1, 6.3], "r²SCAN+rVV10": [-0.44, 1.02, 2.5, 4.4, 5.7], "optB88-vdW": [-0.48, 1.0, 2.8, 4.6, 5.9], "RPBE": [-0.51, 0.93, 3.5, 5.2, 6.4], "bonds_at_the_saddle": "C–H 1.36 Å", "log10_prefactor": 13.4}, {"step": "CHC* + H* → C2H2*", "times": "5/2", "values": "as above"}, {"step": "C2H2* → C2H2(g)", "times": "5/2", "values": "as above"}, {"step": "C* + N* → CN*", "values": "as above"}, {"step": "CN* + H* → HCN*", "values": "as above"}, {"step": "HCN* → HCN(g)", "values": "as above"}, {"step": "2 H* → H2*", "times": "3", "values": "as above"}, {"step": "H2* → H2(g)", "times": "3", "values": "as above"}, {"step": "Co* → Co(s)", "reaction_energy_eV": {"rev-vdW-DF2": 0.24, "r²SCAN+rVV10": 0.29, "optB88-vdW": 0.21, "RPBE": 0.38}}, {"step": "1/2 Co(s) + Si* → 1/2 CoSi2(s)", "times": "2", "reaction_energy_eV": {"rev-vdW-DF2": -0.63, "r²SCAN+rVV10": -0.51, "optB88-vdW": -0.66, "RPBE": -0.47}}]}]}, "competing_reactions": {"fastest_steps_of_each_reactant_and_ligand": {"Co(iPr-dad)2*": [{"step": "Co(iPr-dad)2* → Co(iPr-dad)* + iPr-dad*", "values": "as above"}, {"step": "Co(iPr-dad)2* → Co(iPr-dad)2(g)", "rev-vdW-DF2": [1.5, 1.5, 5.4, 8.0, 9.7], "r²SCAN+rVV10": [1.44, 1.44, 6.0, 8.5, 10.2], "optB88-vdW": [1.7, 1.7, 3.2, 6.2, 8.2], "RPBE": [-0.4, 0.0, 13.0, 13.1, 13.1], "log10_prefactor": 21.2}, {"step": "Co(iPr-dad)2* → Co(CH3CH(CH3)NCHCNCH(CH3)CH3)(iPr-dad)* + H*", "rev-vdW-DF2": [-2.63, 0.79, 6.0, 7.2, 8.1], "r²SCAN+rVV10": [-2.79, 0.85, 5.4, 6.7, 7.6], "optB88-vdW": [-2.33, 0.92, 4.7, 6.1, 7.1], "RPBE": [-1.15, 0.95, 4.4, 5.8, 6.9], "bonds_at_the_saddle": "C–H 1.47 Å", "log10_prefactor": 14.2}], "SiH2Cl2*": [{"step": "SiH2Cl2* → SiH2Cl2(g)", "rev-vdW-DF2": [0.35, 0.35, 12.5, 13.0, 13.1], "r²SCAN+rVV10": [0.36, 0.36, 12.4, 12.9, 13.1], "optB88-vdW": [0.44, 0.44, 11.6, 12.2, 12.6], "RPBE": [-0.18, 0.0, 13.0, 13.1, 13.1], "log10_prefactor": 16.1}, {"step": "SiH2Cl2* → SiHCl2* + H*", "values": "as above"}, {"step": "SiH2Cl2* → SiH2Cl* + Cl*", "rev-vdW-DF2": [-0.74, 0.79, 3.9, 5.3, 6.3], "r²SCAN+rVV10": [-0.97, 0.86, 3.2, 4.7, 5.8], "optB88-vdW": [-0.59, 0.88, 3.0, 4.5, 5.6], "RPBE": [-0.4, 1.01, 1.5, 3.3, 4.6], "bonds_at_the_saddle": "Si–Cl 2.27 Å", "log10_prefactor": 12.2}], "iPr-dad*": [{"step": "iPr-dad* → CH3CH(CH3)NCHCNCH(CH3)CH3* + H*", "values": "as above"}, {"step": "iPr-dad* → 2 CH3CH(CH3)NCH*", "rev-vdW-DF2": [-0.09, 0.94, 4.2, 5.9, 7.0], "r²SCAN+rVV10": [-0.11, 0.94, 4.3, 5.9, 7.1], "optB88-vdW": [-0.06, 1.02, 3.4, 5.2, 6.4], "RPBE": [-0.63, 0.78, 6.0, 7.3, 8.2], "bonds_at_the_saddle": "C–C 1.95 Å", "log10_prefactor": 14.1}, {"step": "iPr-dad* → iPr-dad(g)", "rev-vdW-DF2": [2.54, 2.54, -5.6, -1.1, 2.1], "r²SCAN+rVV10": [3.06, 3.06, -11.1, -5.6, -1.8], "optB88-vdW": [2.55, 2.55, -5.6, -1.1, 2.1], "RPBE": [0.26, 0.26, 13.0, 13.1, 13.1], "log10_prefactor": 21.3}]}, "the_precursor_alone": {"about": "One dose and purge of the precursor on the clean face at 400 °C, in rev-vdW-DF2's simulation.", "gases_given_off_less_taken_up_per_nm2": {"H2(g)": 4.7, "C2H2(g)": 2.3, "Co(iPr-dad)2(g)": -1.4, "CH3CN(g)": 1.4, "CH3CCH(g)": 0.68, "C2H4(g)": 0.67, "HCN(g)": 0.0071}, "left_on_each_nm2": {"Si*": 4.8, "Co(CH3CH(CH3)NCHCNCH(CH3)CH3)*": 1.4, "N*": 1.4, "C2*": 0.17}, "one_of_its_routes": "Co(iPr-dad)2(g) → Co(CH3CH(CH3)NCHCNCH(CH3)CH3)* + CH3CCH(g) + CH3CN(g) + 1/2 C2H4(g) + C2H2(g) + 3 H2(g) + N*", "steps": [{"step": "Co(iPr-dad)2(g) → Co(iPr-dad)2*", "values": "as above"}, {"step": "Co(iPr-dad)2* → Co(iPr-dad)* + iPr-dad*", "values": "as above"}, {"step": "Co(iPr-dad)* → Co(CH3CH(CH3)NCHCNCH(CH3)CH3)* + H*", "values": "as above"}, {"step": "iPr-dad* → CH3CH(CH3)NCHCNCH(CH3)CH3* + H*", "values": "as above"}, {"step": "CH3CH(CH3)NCHCNCH(CH3)CH3* → CH3CH(CH3)NCHC* + CH3CH(CH3)N*", "values": "as above"}, {"step": "CH3CH(CH3)NCHC* → CH3C(CH3)NCHC* + H*", "values": "as above"}, {"step": "CH3C(CH3)NCHC* → CH3C(CH2)NCHC* + H*", "values": "as above"}, {"step": "CH3C(CH2)NCHC* → CH3C(CH)NCHC* + H*", "values": "as above"}, {"step": "CH3C(CH)NCHC* → CH3C(CH)N* + CHC*", "values": "as above"}, {"step": "CH3CH(CH3)N* → CH3C(CH3)N* + H*", "values": "as above"}, {"step": "CH3C(CH3)N* → CH3C(CH2)N* + H*", "values": "as above"}, {"step": "CH3C(CH2)N* → CH3CN* + CH2*", "values": "as above"}, {"step": "CH3C(CH)N* → CH2C(CH)N* + H*", "values": "as above"}, {"step": "CH2C(CH)N* → CHC(CH)N* + H*", "values": "as above"}, {"step": "CHC(CH)N* → CHCCH* + N*", "values": "as above"}, {"step": "CHCCH* + H* → CH2CCH*", "rev-vdW-DF2": [-0.45, 0.89, 3.3, 4.9, 6.0], "r²SCAN+rVV10": [-0.26, 1.1, 1.0, 3.0, 4.4], "optB88-vdW": [-0.5, 0.96, 2.5, 4.2, 5.5], "RPBE": [-0.41, 0.96, 2.5, 4.3, 5.5], "bonds_at_the_saddle": "C–H 1.61 Å", "log10_prefactor": 12.7}, {"step": "CH2CCH* + H* → CH3CCH*", "rev-vdW-DF2": [-0.61, 0.85, 4.8, 6.3, 7.4], "r²SCAN+rVV10": [-0.57, 0.95, 3.7, 5.5, 6.7], "optB88-vdW": [-0.66, 0.81, 5.1, 6.6, 7.7], "RPBE": [-0.72, 0.86, 4.7, 6.2, 7.4], "bonds_at_the_saddle": "C–H 1.94 Å", "log10_prefactor": 13.8}, {"step": "CH3CCH* → CH3CCH(g)", "rev-vdW-DF2": [2.36, 2.36, -6.4, -2.2, 0.7], "r²SCAN+rVV10": [2.69, 2.69, -9.9, -5.1, -1.7], "optB88-vdW": [2.28, 2.28, -5.6, -1.5, 1.4], "RPBE": [1.51, 1.51, 2.7, 5.3, 7.1], "log10_prefactor": 18.6}, {"step": "CH3CN* → CH3CN(g)", "values": "as above"}, {"step": "CHC* + H* → C2H2*", "values": "as above"}, {"step": "C2H2* → C2H2(g)", "values": "as above"}, {"step": "2 CH2* → C2H4*", "times": "1/2", "rev-vdW-DF2": [0.01, 0.72, 4.9, 6.3, 7.2], "r²SCAN+rVV10": [0.01, 0.73, 4.8, 6.1, 7.1], "optB88-vdW": [0.08, 0.73, 4.7, 6.1, 7.1], "RPBE": [-0.03, 0.72, 4.8, 6.2, 7.2], "bonds_at_the_saddle": "C–C 2.18 Å", "log10_prefactor": 12.5}, {"step": "C2H4* → C2H4(g)", "times": "1/2", "rev-vdW-DF2": [0.76, 0.76, 9.4, 10.7, 11.6], "r²SCAN+rVV10": [1.09, 1.09, 5.9, 7.8, 9.1], "optB88-vdW": [0.63, 0.63, 10.8, 11.9, 12.6], "RPBE": [0.1, 0.1, 13.0, 13.1, 13.1], "log10_prefactor": 17.4}, {"step": "2 H* → H2*", "times": "3", "values": "as above"}, {"step": "H2* → H2(g)", "times": "3", "values": "as above"}]}, "by_thermodynamics": {"about": "Each reactant's most favourable overall reaction by itself or with the film, whatever its rate, among the calculated solids and this network's gases, by rev-vdW-DF2's free energy at 300 °C.", "Co(iPr-dad)2": {"reaction": "20 CoSi2(s) + Co(iPr-dad)2(g) → Si3N4(s) + 21 CoSi(s) + 16 SiC(s) + 16 H2(g)", "electronic energy, and free energy at 200, 300 and 400 °C with each gas at 1 bar, in eV": {"rev-vdW-DF2": [-11.23, -21.73, -23.21, -24.68], "r²SCAN+rVV10": [-10.96, -21.47, -22.94, -24.41], "optB88-vdW": [-12.04, -22.54, -24.02, -25.49], "RPBE": [-5.83, -16.33, -17.81, -19.28]}, "agreement": "The functionals agree on the sign at 300 °C, where they differ by up to 6.21 eV, or 28% of its mean size."}, "SiH2Cl2": {"reaction": "SiH2Cl2(g) → 1/2 Si(s) + 1/2 SiCl4(g) + H2(g)", "electronic energy, and free energy at 200, 300 and 400 °C with each gas at 1 bar, in eV": {"rev-vdW-DF2": [-0.11, -0.29, -0.31, -0.35], "r²SCAN+rVV10": [-0.09, -0.27, -0.3, -0.33], "optB88-vdW": [-0.08, -0.26, -0.29, -0.32], "RPBE": [0.05, -0.13, -0.16, -0.19]}, "agreement": "The functionals agree on the sign at 300 °C, where they differ by up to 0.15 eV, or 57% of its mean size."}}, "decomposition_in_the_gas": {"method": "Single points in Gaussian bases in our DFT code, on PBE0-D3(BJ) structures, for the single steps that a search with the learned potential OrbMol-v2 found likeliest. Saddles have transition-state theory's rates, and bonds that break without one a ceiling, from rejoining at every collision. The rates are for 10 Pa of the vapour in 100 Pa of N2, and are forward ones alone, so less is lost where the products rejoin. Surfaces, chains and routes of several steps aren't counted, and can be far faster. Against 5 measured rates of silanes' and aluminium alkyls' eliminations at high pressure, the rates were off by a mean factor of 18.1 in ωB97M-V, 19.8 in PBE0-D3(BJ) and 86.0 in r²SCAN-D4. As free-energy barriers, in ωB97M-V, 8 differences between them of over 0.2 eV (0.68 on average) were 29% off, and 100% had the right sign. So ωB97M-V missed our pass mark (tenfold, with differences under 50% off and 85% right in sign). No transition metal's rate was checked, nor the slowing at low pressure. These rates aren't in the simulation.", "Co(iPr-dad)2": {"fastest_at_400_°C": "Co(iPr-dad)2 → Co(CH3CH(CH3)NCHCHNCHCH3)(iPr-dad) + CH3", "doubts": ["The total lacks Co(iPr-dad)2 → Co(CH3CH(CH3)NCHCHNH)(iPr-dad) + CH3CHCH2, which has no rate but may be faster."], "log10 of a ceiling on the calculated channels' forward rate per second at 200, 300 and 400 °C": {"ωB97M-V": [-4.6, -0.4, 2.6], "PBE0-D3(BJ)": [-3.8, 0.3, 3.2], "r²SCAN-D4": [-2.3, 1.6, 4.3], "ωB97M(2)": [-4.8, -0.5, 2.5]}}, "SiH2Cl2": {"fastest_at_400_°C": "SiH2Cl2 → SiHCl + HCl", "log10 of the calculated channels' forward rate per second at 200, 300 and 400 °C": {"ωB97M-V": [-18.9, -13.3, -9.4], "PBE0-D3(BJ)": [-17.4, -12.1, -8.4], "r²SCAN-D4": [-18.2, -12.7, -8.9], "ωB97M(2)": [-19.7, -14.0, -10.0], "CCSD(T)": [-19.3, -13.6, -9.7]}}}}, "simulated_growth": {"about": "Simulated every 25 °C. Growth is the metal's atoms a nm² in the last cycle, and counts from 0.15. It's unlimited, as in chemical vapour deposition, if it's over 30 or if a dose of the precursor by itself still deposits over a quarter as much after 200 to 1,900 s of it, on the shared steps, which lack any traps or routes that this cycle's add. That deposit may then still be changing, by tenfold or more. What one reactant deposits otherwise is named at about that share, and etching is a net loss of the metal. Such rates assume an endless supply of gas. Self-limited growth needn't be saturated, since the cycle may clear the residues that stop a reactant by itself. A window is where growth is self-limited, the metal's share of the deposit is within 9 at.% of the film's, the precursor doesn't go on depositing with its residues, and no foreign solid is named. One is named only if it's favoured at the end of every dose (in unlimited growth, of the precursor's), among the elements and the incomplete set of compounds, nearly all binary, that were calculated. The face also has to hold over one atom a nm² of each of its foreign elements, even if only in whole ligands, so a solid may be favoured within a window too. Of several, the one that gains most for each of its atoms is named, though another may be more stable. All four functionals put every checked deposition from a halide, a carbonyl or RuO4 too far uphill, by about half of its enthalpy's mean size, so a lack of growth, or etching, may be false even where they agree.", "doubt": "Any metal from the precursor by itself grows at this compound face's rates, though it would soon cover the face, so such growth may be false. The precursor's carbon has no sink in the model's main runs, so any that stays shuts the face, and limits the growth by assumption. A lack of deposition by the precursor alone, or a window's upper end, is therefore no sign that it's stable. In the other limit, if its carbon can also become graphite with no barrier, which may be too easy, the precursor alone still stops up to 650 °C in rev-vdW-DF2. Other residues, or fragments that don't reach bare C, can still shut the face, so that is no sign of stability either. ", "rev-vdW-DF2": {"outcomes": {"50 to 175 °C": "no growth of CoSi2, with solid C favoured", "200 to 600 °C": "no growth of CoSi2, with solid Si3N4 favoured", "625 °C": "self-limited growth, with solid Si3N4 favoured", "650 °C": "self-limited growth, with solid C favoured"}, "°C": [100, 150, 200, 250, 300, 350, 400], "Co in a cycle": [0, 0, 0, 0, 0, 0, 0], "Si in a cycle": [0, 0, 0, 0, 0, 0, 0], "Co from the precursor alone, with no sink for its carbon": [0, 0, 0, 0, 0, 0, 0], "Co from the precursor alone, if its residues can form solids, and its carbon graphite, with no barrier": [0, 0, 0, 0, 0, 0, 0], "C left in broken ligands by its first dose": [13, 15, 15, 14, 11, 11, 12], "at_400_°C_where_the_cycles_give_no_growth": {"left_on_each_nm2": {"Si*": 16, "Co(CH3CH(CH3)NCHCNCH(CH3)CH3)*": 1.6, "N*": 1.5}, "most_limiting_step": "SiH2Cl2* → SiHCl2* + H*, in the dose and purge of SiH2Cl2. Its barrier on the bare face is 0.35 eV. Made ten times faster both ways, it raises the growth a few cycles later from 0.00021 to 0.00043, the most of 46 tried that pile up no residue. Over the last 20 of 200 more cycles the mean growth is 0.00036 with that haste, and 0.00021 without."}}, "r²SCAN+rVV10": {"outcomes": {"50 °C": "no growth of CoSi2", "75 to 350 °C": "no growth of CoSi2, with solid C favoured", "375 to 625 °C": "no growth of CoSi2, with solid Si3N4 favoured", "650 °C": "no growth of CoSi2, with solid C favoured"}, "°C": [100, 150, 200, 250, 300, 350, 400], "Co in a cycle": [0, 0, 0, 0, 0, 0, 0], "Si in a cycle": [0, 0, 0, 0, 0, 0.019, 0], "Co from the precursor alone, with no sink for its carbon": [0, 0, 0, 0, 0, 0, 0], "Co from the precursor alone, if its residues can form solids, and its carbon graphite, with no barrier": [0, 0, 0, 0, 0, 0, 0], "still_changing_in_the_last_cycle": "375 °C", "C left in broken ligands by its first dose": [13, 13, 15, 14, 12, 12, 12], "at_400_°C_where_the_cycles_give_no_growth": {"left_on_each_nm2": {"SiCl*": 6.1, "Si*": 3.6, "Co(CH3CH(CH3)NCHCNCH(CH3)CH3)*": 1.5, "N*": 1.5}, "most_limiting_step": "The face is still slowly filling with C and N, of which the doses remove less than they bring."}}, "optB88-vdW": {"outcomes": {"50 to 75 °C": "no growth of CoSi2", "100 to 175 °C": "no growth of CoSi2, with solid C favoured", "200 to 500 °C": "no growth of CoSi2, with solid Si3N4 favoured", "525 to 625 °C": "unlimited growth, with solid Si3N4 favoured", "650 °C": "unlimited growth, with solid C favoured"}, "°C": [100, 150, 200, 250, 300, 350, 400], "Co in a cycle": [0, 0, 0, 0, 0, 0.0071, 0.022], "Si in a cycle": [0, 0, 0, 0, 0, 0.014, 0.045], "Co from the precursor alone, with no sink for its carbon": [0, 0, 0, 0, 0, 0, 0], "Co from the precursor alone, if its residues can form solids, and its carbon graphite, with no barrier": [0, 0, 0, 0, 0, 0, 0], "still_changing_in_the_last_cycle": "400 to 475 °C", "C left in broken ligands by its first dose": [12, 14, 15, 14, 13, 9.8, 12], "at_400_°C_where_the_cycles_give_no_growth": {"left_on_each_nm2": {"Si*": 16, "N*": 7.4, "Co(CH3CH(CH3)NCHCNCH(CH3)CH3)*": 0.77}, "most_limiting_step": "The face is still slowly filling with N, of which the doses remove less than they bring."}}, "RPBE": {"outcomes": {"50 to 650 °C": "no growth of CoSi2"}, "°C": [100, 150, 200, 250, 300, 350, 400], "Co in a cycle": [0, 0, 0, 0, 0, 0, 0], "Si in a cycle": [0, 0, 0, 0, 0, 0, 0], "Co from the precursor alone, with no sink for its carbon": [0, 0, 0, 0, 0, 0, 0], "Co from the precursor alone, if its residues can form solids, and its carbon graphite, with no barrier": [0, 0, 0, 0, 0, 0, 0], "C left in broken ligands by its first dose": [0, 0, 0, 0, 0, 0, 0], "at_400_°C_where_the_cycles_give_no_growth": {"left_on_each_nm2": {"Si*": 7.3}, "most_limiting_step": "SiH2Cl2* → SiHCl2* + H*, in the dose and purge of SiH2Cl2. Its barrier on the bare face is 0.36 eV. Made ten times faster both ways, it raises the growth a few cycles later from 2.8e-07 to 2.8e-06, the most of 14 tried that pile up no residue. Over the last 20 of 200 more cycles the mean growth is 2.2e-06 with that haste, and 2.7e-07 without."}}, "rev-vdW-DF2, if every adsorbate crowds every other": {"50 to 100 °C": "no growth of CoSi2", "125 to 225 °C": "no growth of CoSi2, with solid C favoured", "250 to 450 °C": "no growth of CoSi2, with solid Si3N4 favoured", "475 °C": "no growth of CoSi2, with solid C favoured", "500 to 650 °C": "no growth of CoSi2"}, "rev-vdW-DF2, if a metal atom can join or leave the film with one halogen, as at a kink": {"50 to 175 °C": "no growth of CoSi2, with solid C favoured", "200 to 600 °C": "no growth of CoSi2, with solid Si3N4 favoured", "625 °C": "self-limited growth, with solid Si3N4 favoured", "650 °C": "self-limited growth, with solid C favoured"}}, "one_simulated_cycle": {"about": "Cycle 73 of rev-vdW-DF2's simulation at 625 °C, on each nm². Only the largest amounts are given.", "doses": [{"dose": "Co(iPr-dad)2", "gases_given_off_less_taken_up": {"H2(g)": 0.83, "C2H2(g)": 0.43, "CH3CN(g)": 0.2, "Co(iPr-dad)2(g)": -0.18, "HCN(g)": 0.17}, "left_after_its_purge": {"Si*": 16, "Co(CH3CH(CH3)NCHCNCH(CH3)CH3)*": 1.4, "N*": 0.061}, "change_in_solids": {"CoSi(s)": 0.032}}, {"dose": "SiH2Cl2", "gases_given_off_less_taken_up": {"H2(g)": 16, "SiH2Cl2(g)": -16, "SiCl2(g)": 15, "HCl(g)": 0.71, "C2H2(g)": 0.46, "HCN(g)": 0.19, "CH3CN(g)": 0.16}, "left_after_its_purge": {"Si*": 16, "Co(CH3CH(CH3)NCHCNCH(CH3)CH3)*": 1.2, "N*": 0.076}, "change_in_solids": {"CoSi2(s)": 0.19, "CoSi(s)": -0.029}}]}, "simulated_window_up_to_400_°C": {"rev-vdW-DF2": "none", "r²SCAN+rVV10": "none", "optB88-vdW": "none", "RPBE": "none", "agreement": "No functional has one.", "rev-vdW-DF2, if every adsorbate crowds every other": "none", "rev-vdW-DF2, if the steps whose tops weren't found have no barrier": "none", "rev-vdW-DF2, if a metal atom can join or leave the film with one halogen, as at a kink": "none"}}